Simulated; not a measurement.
{"formula": "C13H14N2O2S", "space_group": "P2_1", "property": "relaxed structure and formation energy", "method": {"name": "r²SCAN+rVV10", "program": "dft", "known_error": "On molecular and organic crystals with hydrogen in our tests, none with a Hubbard U, it put 14 formation energies 0.1 eV per atom below their measured enthalpies, and made volumes 5% too small, on average. Its competing phases and elements may have used any of our builds. Put on one zero, their energies agreed within 0.13 meV per atom in nine of ten, but about one magnetic run in fifty ended in another state."}, "notes": ["The hull is built from a list of measured and predicted phases of these elements, in the same method. Most of those were relaxed by a learned potential and then loosely by DFT, which in a few left the potential's cell as it was.", "The formation energy leaves out zero-point energy, which matters with so much hydrogen.", "The cohesive energy is relative to free atoms, and not to free molecules.", "An organic compound can lie far above the hull and still keep, since its bonds change only over high barriers.", "The groups are judged by their atoms' distances, and leave out bonds to metals.", "A label such as C1 counts that element's sites, in the structure's order.", "The formation energy is relative to graphite, H₂ molecules, O₂ molecules, N₂ molecules and orthorhombic S₈.", "Our list of phases has no other structure of this formula, so none was compared.", "In a crystal of molecules, the gap in r²SCAN+rVV10 was typically 35 to 45% narrower than by G₀W₀ in our tests."], "values": {"formation_energy_eV_per_atom": -0.104, "energy_above_hull_meV_per_atom": 246, "cohesive_energy_eV_per_atom": 4.83, "band_gap_eV": 3.39, "gap_is_direct": false, "least_direct_gap_eV": 3.42, "density_g_per_cm3": 1.45, "volume_Å3_per_atom": 9.38, "magnetic_order": "none", "covalent_groups_of_non_metals_per_formula_unit": {"C13H14N2O2S": 1}, "dimensions_of_bonding": 0, "is_polar": true, "nearest_neighbours_Å": {"C–H": 1.08, "C–C": 1.33, "C–N": 1.33, "N–N": 1.36, "O–S": 1.45}, "neighbours": {"C1": "2 C at 1.39 Å (121° apart) and 1 S at 1.76 Å", "C2, C4, C5, C6, C8 and C13": "1 H at 1.08 to 1.09 Å and 2 C at 1.33 to 1.48 Å (C–C–C 104 to 122°)", "C3": "2 H at 1.09 Å (108° apart), 1 C at 1.48 Å and 1 S at 1.80 Å (C–C–S 110°)", "C7": "3 C (2 at 1.40 and 1 at 1.50 Å)", "C9, C11 and C12": "1 H at 1.08 to 1.09 Å, 1 C at 1.33 to 1.41 Å and 1 N at 1.33 to 1.39 Å (C–C–N 107 to 124°)", "C10": "3 H at 1.09 Å and 1 C at 1.50 Å", "H1, H2, H3, H4, H5, H6, H7, H8, H9, H10, H11, H12, H13 and H14": "1 C at 1.08 to 1.09 Å", "O1 and O2": "1 S at 1.45 Å", "N1": "1 C at 1.33 Å and 1 N at 1.36 Å (C–N–N 104°)", "N2": "1 N at 1.36 Å and 2 C at 1.36 and 1.39 Å", "S": "2 O at 1.45 Å (119° apart) and 2 C at 1.76 and 1.80 Å"}, "lowest_mixture_of_other_formulas": [{"formula": "C", "share_of_atoms": 0.391}, {"formula": "(NH4)2S", "space_group": "Fm-3m", "share_of_atoms": 0.344, "formation_energy_eV_per_atom": -0.377, "structure_is_from": "OQMD"}, {"formula": "H2O", "space_group": "R-3", "share_of_atoms": 0.188, "formation_energy_eV_per_atom": -1.067, "structure_is_from": "the Materials Project"}, {"formula": "CH4", "space_group": "I-43m", "share_of_atoms": 0.078, "formation_energy_eV_per_atom": -0.258, "structure_is_from": "the Materials Project"}], "energy_above_that_mixture_meV_per_atom": 246}, "structure": {"cell": {"a": 8.119, "b": 5.537, "c": 13.65, "beta": 102.09}, "sites": [["C", "2a", 0.0031, 0.0138, 0.3169], ["C", "2a", 0.0175, 0.2343, 0.3667], ["C", "2a", 0.0734, 0.0946, 0.1273], ["C", "2a", 0.1006, 0.7934, 0.577], ["C", "2a", 0.1281, 0.3549, 0.6784], ["C", "2a", 0.1568, 1, 0.0484], ["C", "2a", 0.2324, 0.6368, 0.5701], ["C", "2a", 0.2444, 0.417, 0.6214], ["C", "2a", 0.2529, 0.1377, 0.0029], ["C", "2a", 0.3595, 0.7054, 0.51], ["C", "2a", 0.4071, 0.8214, 0.8222], ["C", "2a", 0.4382, 0.1891, 0.884], ["C", "2a", 0.4896, 0.0423, 0.815], ["H", "2a", 0.0629, 0.5647, 0.8892], ["H", "2a", 0.0903, 0.9642, 0.5376], ["H", "2a", 0.0967, 0.2864, 0.1436], ["H", "2a", 0.1184, 0.3578, 0.3606], ["H", "2a", 0.1375, 0.1849, 0.7184], ["H", "2a", 0.138, 0.8114, 0.0283], ["H", "2a", 0.2787, 0.3263, 0.0217], ["H", "2a", 0.3361, 0.8859, 0.4785], ["H", "2a", 0.3476, 0.2948, 0.6179], ["H", "2a", 0.3572, 0.5804, 0.4476], ["H", "2a", 0.4143, 0.6581, 0.7802], ["H", "2a", 0.4238, 0.586, 0.2323], ["H", "2a", 0.4864, 0.6981, 0.5567], ["H", "2a", 0.4663, 0.374, 0.906], ["O", "2a", 0.1336, 0.6794, 0.2229], ["O", "2a", 0.3135, 0.032, 0.2891], ["N", "2a", 0.312, 0.8281, 0.8906], ["N", "2a", 0.3318, 0.0563, 0.9278], ["S", "2a", 0.1494, 0.9364, 0.2432]], "relaxed_in": "r²SCAN+rVV10", "before_relaxation": {"source": "a measured one from the Crystallography Open Database", "space_group": "P2_1", "cell": {"a": 8.387, "b": 5.596, "c": 14.181, "beta": 100.65}, "sites": [["C", "2a", 0.0098, 0, 0.3136], ["C", "2a", 0.0266, 0.2117, 0.3646], ["C", "2a", 0.0782, 0.084, 0.1328], ["C", "2a", 0.089, 0.7742, 0.5824], ["C", "2a", 0.1229, 0.354, 0.685], ["C", "2a", 0.1589, 0.9945, 0.0522], ["C", "2a", 0.223, 0.631, 0.5799], ["C", "2a", 0.2372, 0.4205, 0.6318], ["C", "2a", 0.2476, 0.1268, 0.0097], ["C", "2a", 0.3514, 0.7045, 0.5244], ["C", "2a", 0.3986, 0.8331, 0.8302], ["C", "2a", 0.426, 0.1838, 0.894], ["C", "2a", 0.4763, 0.048, 0.8272], ["H", "2a", 0.0383, 0.5637, 0.885], ["H", "2a", 0.0768, 0.9158, 0.5475], ["H", "2a", 0.1006, 0.253, 0.1431], ["H", "2a", 0.115, 0.3109, 0.3632], ["H", "2a", 0.1347, 0.212, 0.7196], ["H", "2a", 0.1431, 0.8361, 0.0329], ["H", "2a", 0.2634, 0.2843, 0.0303], ["H", "2a", 0.3215, 0.8536, 0.4925], ["H", "2a", 0.3261, 0.3218, 0.6308], ["H", "2a", 0.3615, 0.5842, 0.4775], ["H", "2a", 0.4105, 0.7043, 0.7906], ["H", "2a", 0.4516, 0.5904, 0.2125], ["H", "2a", 0.4533, 0.7225, 0.5676], ["H", "2a", 0.457, 0.3406, 0.9096], ["O", "2a", 0.1361, 0.6732, 0.2198], ["O", "2a", 0.3074, 0.0151, 0.2829], ["N", "2a", 0.3052, 0.8295, 0.8955], ["N", "2a", 0.3231, 0.0524, 0.9341], ["S", "2a", 0.1512, 0.9241, 0.2409]]}}, "measured": ["Measured at an unlisted temperature: a = 8.387 Å, b = 5.596 Å, c = 14.181 Å and β = 100.65° (Journal of Organic Chemistry, 2008; COD 4023490). The relaxed volume is 8.3% smaller. In the measured cell, the relaxed fractional coordinates put every atom but H within 0.24 Å of its measured place, and every H within 0.43 Å. A measured place of H is often rough, above all where it was found with X-rays, which hardly see H and put it too near the atom that it is bonded to."], "notes_on_the_results": {"notes": ["DFT reaches this structure both by itself and after a learned potential has taken the relaxation's first steps. No distortion of lower symmetry was looked for, except any that an order of spins or orbitals brings, so the crystal may be unstable against one.", "Its volume ends 8% smaller than in the measured structure from which it began. The calculation leaves out thermal and zero-point expansion.", "The strongest bonds, judged by their lengths, form separate C₁₃H₁₄O₂N₂S groups, and the shortest contact between those is H–H at 2.30 Å. Between atoms other than H it is C–O at 3.30 Å.", "No moments survive from a start with parallel spins.", "The band gap is indirect, from Γ to the zone-boundary point k = (0.5, 0, −0.5). The least direct gap lies at the zone-boundary point k = (0.5, 0, −0.5). Here k is in the reciprocal axes of the conventional cell."]}, "run_times": {"relaxation_and_ground_state": ["The learned potential PET-MAD, first guess at the structure, which DFT may not use (64 atoms): 45 s on 4 vCPUs (AMD EPYC).", "r²SCAN+rVV10 single point, 2 runs (64 atoms, 18 k-points, spin-polarised): 16 s each on 16 vCPUs (AMD EPYC).", "r²SCAN+rVV10 relaxation, 4 runs (64 atoms): from 17 s (12 k-points, 5 steps) to 48 s (18 k-points, 15 steps) on 16 vCPUs (AMD EPYC), summing to 2.0 min.", "r²SCAN+rVV10 single point with band energies, 2 runs (64 atoms, 18 k-points): 22 s (bands at 26 k-points) and 48 s (bands at 61 k-points) on 16 vCPUs.", "Together these used 62 vCPU-minutes."]}}